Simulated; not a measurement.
{"material": "amorphous Ge₃₃Sb₂₄Se₂₄S₁₉", "family": "selector and phase-change alloys", "design": {"base": "Ge", "second": "Sb", "second_percent": 24, "third": "S", "third_percent": 19, "fourth": "Se", "fourth_percent": 24}, "nominal_atomic_percent": {"Ge": 33.0, "S": 19.0, "Sb": 24.0, "Se": 24.0}, "method": "One cell of this glass, which learned potentials quenched from the melt and DFT then relaxed. One cell's values scatter about the glass's. The melts were cooled under a load, which was chosen to bring six trial glasses near their measured densities. So fast a quench leaves more disorder than a real glass has, and the composition may really crystallise or unmix. VASP then calculated the cells in r²SCAN+rVV10 at one k-point, without spin. A cell counts as relaxed if no force is over 0.15 eV/Å. A learned potential proposes how the ions follow a strain or a field, and directions in which it slides are pinned. That can leave one cell's modulus a fifth too high. The moduli are Voigt's averages, an upper bound. Neighbours are counted within 0.4 Å of the sum of their covalent radii but not across four-membered rings, and their means are over the atoms. The mean bond length averages each kind of bond's median. The formation energy is from the elements' crystals and molecules, whose runs had their own cutoff and k-meshes, with no correction. The electrons' responses are plain r²SCAN's. The spectrum is of independent electrons on a finer mesh, with the empty bands raised by HSE06's shift. Tauc's line is fitted where α is 100,000 to 400,000 per cm. The index is at 1550 nm, from that spectrum alone. The index leaves out the defects' absorption, below the Tauc gap or under 0.25 eV in r²SCAN. A nearly gapless cell's index can be a fifth from the others'.", "check_against_measurements": {"summary": "Against measurements on chalcogenide films and glasses, this method's mean error, and its root-mean-square error in a change, were: density 3% low and 4% (32 cases, and 1 with no value); Young's modulus 14% low and 20% (32 cases); index 7% high and 11% (18 cases); dielectric constant κ 4% high and 24% (8 cases, and 2 with no value); Tauc gap 22% low and 29% (27 cases). Over amorphous materials of all sorts, they were 1% high and 2% for 50 bond lengths, and 1% high and 13% for 53 coordination numbers. Between like materials the Tauc gap did no better than predicting no change. There were too few cases to judge dielectric constant κ. No formation energy or thermal conductivity was compared.", "properties": {"density": {"bar": "met", "least_change_taken_as_resolved": "10%"}, "Young's modulus": {"bar": "missed, with an error in a change of 20%, against a bar of 13% and 44% for predicting no change", "least_change_taken_as_resolved": "22%"}, "refractive index": {"bar": "missed, with an error in a change of 11%, against a bar of 3.5% and 22% for predicting no change", "least_change_taken_as_resolved": "13%"}, "mean bond length": {"bar": "missed, with an error in a change of 2.7% among films, against a bar of 2% and 22% for predicting no change", "least_change_taken_as_resolved": "4%"}, "mean coordination number": {"bar": "missed, with an error in a change of 13% (15% among films), against a bar of 10% and 69% for predicting no change", "least_change_taken_as_resolved": "17%"}}, "failed": {"Tauc gap, between like materials": "an error in a change of 29%, against a bar of 9% and 24% for predicting no change"}}, "atoms_in_the_cell": {"Ge": 33, "S": 19, "Sb": 24, "Se": 24}, "density_g_per_cm3": 4.645, "youngs_modulus_gpa": 30.141, "mean_coordination": 2.96, "mean_bond_length_angstrom": 2.528, "formation_energy_ev_per_atom": -0.096, "bulk_modulus_gpa": 21.232, "shear_modulus_gpa": 11.929, "failures": [], "structure_from_the_learned_potential": {"cubic_cell_side_angstrom": 14.046, "positions_angstrom": {"Ge": [[2.606, 2.397, 0.964], [0.644, 1.275, 3.847], [5.554, 8.892, 8.533], [12.359, 13.3, 12.971], [4.611, 1.478, 12.5], [4.405, 6.84, 2.98], [10.591, 9.756, 3.669], [6.756, 9.424, 3.372], [10.025, 12.176, 4.117], [12.928, 11.936, 2.175], [5.703, 11.466, 2.163], [13.82, 2.896, 12.056], [9.829, 1.778, 1.283], [1.834, 3.826, 13.203], [1.244, 6.095, 14.036], [10.224, 10.866, 11.311], [10.717, 6.468, 3.656], [11.268, 4.341, 9.868], [2.16, 7.445, 1.871], [6.096, 0.312, 9.326], [13.308, 12.702, 5.994], [4.565, 5.036, 7.625], [4.894, 11.957, 6.892], [3.378, 9.387, 0.935], [4.998, 7.338, 6.648], [8.275, 4.884, 7.655], [1.908, 10.718, 7.696], [0.58, 7.382, 8.75], [1.08, 4.288, 6.833], [12.718, 9.481, 2.443], [13.375, 12.986, 10.789], [3.516, 3.266, 4.469], [13.596, 2.205, 6.917]], "S": [[2.135, 8.414, 7.418], [13.775, 10.6, 6.439], [12.902, 2.179, 4.757], [3.068, 11.518, 5.788], [10.748, 11.703, 13.359], [4.649, 7.555, 10.06], [8.958, 9.542, 2.071], [3.452, 0.514, 0.118], [11.045, 13.138, 2.33], [4.637, 10.918, 8.891], [10.391, 8.143, 5.191], [10.034, 4.53, 4.652], [2.578, 4.502, 8.514], [6.648, 2.179, 13.033], [2.073, 4.882, 4.866], [0.424, 0.069, 7.252], [0.563, 2.108, 1.829], [5.506, 8.302, 1.487], [2.624, 1.254, 4.858]], "Sb": [[4.131, 10.312, 12.617], [7.749, 2.343, 9.783], [8.897, 2.344, 7.155], [11.262, 12.336, 9.367], [9.238, 7.04, 1.453], [12.71, 5.774, 0.456], [9.706, 0.515, 11.091], [0.567, 9.607, 13.293], [11.503, 1.823, 13.113], [11.579, 1.927, 8.701], [7.679, 13.466, 4.836], [8.114, 3.566, 3.434], [0.413, 1.254, 10.104], [7.114, 6.288, 3.532], [0.69, 10.705, 10.548], [6.426, 4.994, 9.659], [8.146, 0.256, 13.581], [0.531, 8.2, 3.87], [8.845, 6.985, 10.498], [5.22, 7.642, 12.509], [12.608, 9.591, 8.836], [7.538, 10.74, 11.012], [11.974, 8.549, 0.056], [13.212, 5.735, 3.315]], "Se": [[3.717, 3.587, 11.761], [13.37, 4.951, 10.827], [7.414, 6.778, 6.178], [5.011, 0.24, 7.193], [6.923, 11.184, 5.833], [11.025, 13.208, 6.042], [6.202, 13.742, 2.75], [4.333, 3.462, 2.263], [6.064, 11.585, 13.808], [1.629, 7.482, 12.149], [3.311, 11.24, 2.395], [4.418, 13.777, 10.918], [0.454, 12.85, 3.869], [4.215, 8.534, 4.751], [7.93, 12.859, 9.226], [9.713, 4.611, 11.659], [13.523, 5.988, 6.943], [7.93, 9.259, 8.806], [0.149, 12.71, 0.354], [11.093, 8.577, 11.027], [10.389, 5.986, 8.229], [5.356, 3.472, 5.947], [7.738, 8.317, 12.635], [8.771, 4.064, 0.995]]}}, "structure_relaxed_by_dft": {"cubic_cell_side_angstrom": 14.09, "positions_angstrom": {"Ge": [[2.588, 2.43, 0.926], [0.694, 1.292, 3.848], [5.591, 8.892, 8.56], [12.332, 13.398, 12.998], [4.568, 1.522, 12.472], [4.176, 6.656, 2.978], [10.693, 9.844, 3.744], [6.531, 9.277, 3.505], [10.149, 12.246, 4.202], [13.0, 12.049, 2.197], [5.645, 11.374, 2.288], [13.786, 2.968, 12.111], [9.724, 1.665, 1.209], [1.784, 3.913, 13.249], [1.16, 6.224, 14.009], [10.291, 10.89, 11.35], [10.841, 6.546, 3.818], [11.307, 4.308, 9.859], [2.052, 7.506, 1.832], [6.108, 0.267, 9.358], [13.445, 12.795, 6.026], [4.606, 5.156, 7.602], [4.948, 11.936, 6.9], [3.366, 9.364, 0.933], [5.064, 7.42, 6.6], [8.308, 4.889, 7.703], [1.933, 10.74, 7.674], [0.637, 7.33, 8.67], [1.104, 4.334, 6.767], [12.727, 9.604, 2.401], [13.374, 13.065, 10.804], [3.558, 3.306, 4.435], [13.711, 2.238, 6.966]], "S": [[2.174, 8.411, 7.339], [13.818, 10.68, 6.471], [13.029, 2.223, 4.778], [3.127, 11.543, 5.77], [10.711, 11.817, 13.395], [4.577, 7.58, 10.054], [9.012, 9.546, 2.243], [3.391, 0.546, 0.03], [11.128, 13.268, 2.411], [4.704, 10.929, 8.922], [10.66, 8.261, 5.33], [10.304, 4.578, 4.833], [2.567, 4.739, 8.458], [6.611, 2.25, 13.019], [2.108, 4.93, 4.794], [0.537, 0.111, 7.28], [0.566, 2.145, 1.828], [5.395, 8.2, 1.511], [2.678, 1.29, 4.854]], "Sb": [[4.197, 10.358, 12.703], [7.748, 2.35, 9.832], [8.909, 2.352, 7.221], [11.308, 12.258, 9.323], [9.182, 7.094, 1.768], [12.648, 5.908, 0.348], [9.786, 0.521, 11.006], [0.515, 9.7, 13.289], [11.419, 1.882, 13.097], [11.633, 1.897, 8.689], [7.758, 13.434, 4.894], [8.339, 3.62, 3.68], [0.323, 1.338, 10.127], [7.081, 6.225, 3.651], [0.788, 10.841, 10.645], [6.422, 5.021, 9.688], [8.072, 0.296, 13.428], [0.453, 8.29, 3.789], [8.766, 6.809, 10.629], [5.171, 7.625, 12.5], [12.739, 9.595, 9.023], [7.594, 10.692, 11.047], [11.945, 8.698, 0.008], [13.283, 5.794, 3.18]], "Se": [[3.666, 3.664, 11.788], [13.365, 5.023, 10.853], [7.577, 6.829, 6.212], [5.065, 0.181, 7.199], [6.967, 11.113, 5.809], [11.172, 13.406, 6.049], [6.342, 13.65, 2.769], [4.378, 3.389, 2.208], [6.19, 11.392, 14.004], [1.536, 7.576, 12.074], [3.245, 11.273, 2.336], [4.462, 13.753, 11.0], [0.542, 12.914, 3.871], [4.202, 8.569, 4.676], [7.952, 12.835, 9.294], [9.746, 4.391, 11.675], [13.503, 5.951, 6.858], [7.973, 9.166, 8.911], [0.121, 12.765, 0.297], [11.181, 8.644, 11.057], [10.42, 6.012, 8.329], [5.364, 3.484, 5.982], [7.709, 8.232, 12.708], [8.786, 3.982, 1.163]]}}, "run_times": ["melt and quench on a learned NEP in LAMMPS, and an anneal on PET-MAD-S 1.6, 6 runs (100 atoms): 1,005 to 1,150 s each on 4 vCPUs (AMD EPYC).", "r²SCAN+rVV10 relaxation in VASP, 6 runs (100 atoms): 469 to 4,656 s each on 16 vCPUs (AMD EPYC).", "r²SCAN response to a field in VASP, 4 runs (100 atoms): 1,561 to 2,474 s each on 16 vCPUs (AMD EPYC, Intel Xeon).", "r²SCAN+rVV10 force constants in VASP, 4 runs (100 atoms): 539 to 1,041 s each on 16 vCPUs (AMD EPYC).", "r²SCAN+rVV10 elastic constants in VASP, 6 runs (100 atoms): 729 to 1,023 s each on 16 vCPUs (AMD EPYC, Intel Xeon).", "HSE06 levels in VASP, 4 runs (100 atoms): 172 to 240 s each on 16 vCPUs (AMD EPYC).", "r²SCAN optical spectrum in VASP, 4 runs (100 atoms): 357 to 687 s each on 16 vCPUs (AMD EPYC, Intel Xeon)."]}